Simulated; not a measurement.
{"material": "amorphous Hf₀.₆Si₀.₄O₂ on Si", "family": "amorphous insulators on silicon, germanium and other cubic channels", "design": {"channel": "Si", "host": "Hf", "guest": "Si", "share": 0.4, "nitrogen": 0}, "what": "one cell of amorphous Hf₀.₆Si₀.₄O₂", "formula": "Hf21O70Si14", "method": "Quenched from the melt with the learned potential PET-MAD, which also gave the vibrations, and relaxed with its cell in r²SCAN (our DFT code). The gap with vibrations is from one snapshot, so its difference from the gap at rest is noisy. A gap is at Γ. It passes over one filled level for every 20 anions, and up to as many empty ones that are spread over fewer than ten atoms. The optical permittivity is from r²SCAN in VASP.", "check_against_measurements": {"summary": "This method failed its check, against internal photoemission from one group on 12 channels and photoemission from seven groups on silicon. Between channels, a change in the insulator's conduction edge over the channel's valence edge was 0.68 eV off (root mean square), where 0.5 was allowed and predicting no change gives 0.70. A change of insulator was 0.69 eV off for electrons, against 0.64, and 0.87 for holes, against 0.92. Without silica, both were about twice as far off as predicting no change. Against internal photoemission, the conduction edges of insulators other than silica lay 0.5 eV too low on silicon, on average, and 0.5 eV too high on germanium. Barriers for holes were 0.7 eV too high on average, and Al₂O₃'s and HfO₂'s on silicon 0.9 to 2.3 eV too high. Nine of the alloy channels weren't compared, SiGe among them. The channel's gap, which the barrier for electrons subtracts, is unchecked, as are the density, the permittivity and the bonds.", "properties": {}}, "caveats": ["By our own rule, a cell is partly crystallised if its cations' strongest Bragg peak is over half a perfect crystal's. Glassy ones have 0.15 to 0.4 of it, and some lie between.", "The hybrid's gaps of these glasses can miss those of real films by about 2 eV either way. Silica's is 9.9 eV against a measured 8.9 (Afanas'ev and Stesmans, 2000)."], "quench_ps": 13.8, "partly_crystallised": false, "density_g_cm3": 5.82, "optical_permittivity_zz": 3.132, "gap_ev": {"r2scan": 4.897, "hse06": 6.076, "dielectric_dependent_pbe0": 7.546, "dielectric_dependent_pbe0_with_vibrations": 7.311}, "cations": {"Hf": {"anions_around": 5.81, "median_bond_angstrom": 2.072}, "Si": {"anions_around": 4.0, "median_bond_angstrom": 1.624}}, "largest_force_left_ev_angstrom": 0.029, "structure_from_learned_potential": {"lattice_angstrom": [[11.49, 0.0, 0.0], [0.0, 11.49, 0.0], [0.0, 0.0, 11.49]], "sites_fractional": [["O", 0.2058, 0.0344, 0.553], ["Hf", 0.3214, 0.7246, 0.1456], ["Hf", 0.7139, 0.5354, 0.3073], ["O", 0.9879, 0.7002, 0.325], ["Hf", 0.0859, 0.082, 0.4143], ["O", 0.9347, 0.1744, 0.9916], ["O", 0.7543, 0.1403, 0.7116], ["Hf", 0.5686, 0.0583, 0.104], ["O", 0.7407, 0.2699, 0.9128], ["O", 0.4482, 0.9365, 0.623], ["Hf", 0.1476, 0.1494, 0.6799], ["O", 0.9446, 0.114, 0.2995], ["O", 0.421, 0.7549, 0.468], ["Hf", 0.317, 0.0689, 0.9424], ["O", 0.8685, 0.8735, 0.9002], ["O", 0.8443, 0.756, 0.4839], ["O", 0.025, 0.3107, 0.167], ["O", 0.6726, 0.4894, 0.9382], ["O", 0.2712, 0.4088, 0.4708], ["Hf", 0.6978, 0.8782, 0.9197], ["O", 0.6886, 0.7024, 0.9342], ["O", 0.7903, 0.6947, 0.7127], ["Hf", 0.7787, 0.069, 0.3416], ["O", 0.6387, 0.2087, 0.1361], ["O", 0.2711, 0.1361, 0.7958], ["O", 0.1665, 0.3169, 0.6555], ["O", 0.0279, 0.6932, 0.6356], ["Si", 0.1842, 0.3758, 0.3633], ["O", 0.623, 0.4584, 0.1821], ["O", 0.7503, 0.6696, 0.1691], ["O", 0.0943, 0.4893, 0.3512], ["Si", 0.3718, 0.4848, 0.9932], ["Si", 0.2576, 0.4137, 0.6104], ["Si", 0.925, 0.8155, 0.3816], ["O", 0.0873, 0.8657, 0.8516], ["O", 0.1759, 0.0728, 0.2485], ["O", 0.9676, 0.3781, 0.8875], ["O", 0.5908, 0.4828, 0.6908], ["Si", 0.4877, 0.6897, 0.3666], ["O", 0.3296, 0.9573, 0.3614], ["Hf", 0.6652, 0.8158, 0.2318], ["O", 0.8814, 0.8827, 0.6712], ["O", 0.7974, 0.0103, 0.4936], ["O", 0.4892, 0.1117, 0.9494], ["O", 0.5012, 0.3057, 0.3415], ["O", 0.1279, 0.2518, 0.391], ["Si", 0.9399, 0.4187, 0.168], ["Hf", 0.3217, 0.8891, 0.5215], ["O", 0.02, 0.9132, 0.4171], ["O", 0.4486, 0.3689, 0.0448], ["Si", 0.297, 0.9972, 0.2299], ["Hf", 0.0732, 0.51, 0.9367], ["O", 0.0022, 0.1429, 0.5552], ["O", 0.1973, 0.6606, 0.2375], ["Si", 0.7891, 0.7898, 0.6081], ["Si", 0.6079, 0.306, 0.4337], ["O", 0.1738, 0.6821, 0.4593], ["Hf", 0.998, 0.9997, 0.9323], ["O", 0.3911, 0.5582, 0.1144], ["O", 0.7032, 0.2107, 0.395], ["Si", 0.8752, 0.2948, 0.9538], ["Si", 0.1102, 0.6306, 0.342], ["O", 0.8656, 0.4635, 0.2761], ["O", 0.0084, 0.086, 0.7716], ["O", 0.5392, 0.2794, 0.7906], ["Si", 0.1591, 0.6664, 0.5992], ["Hf", 0.0399, 0.1337, 0.146], ["O", 0.6686, 0.4344, 0.4321], ["O", 0.2701, 0.889, 0.1457], ["Hf", 0.7908, 0.5872, 0.0185], ["O", 0.4772, 0.7632, 0.2417], ["O", 0.5209, 0.7509, 0.7558], ["Hf", 0.6358, 0.1422, 0.8321], ["Hf", 0.4295, 0.4229, 0.2405], ["O", 0.3936, 0.069, 0.1521], ["Hf", 0.9566, 0.7411, 0.7875], ["Hf", 0.5868, 0.5979, 0.8154], ["Hf", 0.2388, 0.7814, 0.8397], ["O", 0.6367, 0.9921, 0.2615], ["O", 0.5597, 0.2862, 0.5649], ["O", 0.9674, 0.9855, 0.0985], ["O", 0.9128, 0.6185, 0.9051], ["Hf", 0.6256, 0.3498, 0.0422], ["O", 0.2364, 0.4554, 0.9653], ["O", 0.2674, 0.3752, 0.2494], ["Si", 0.5541, 0.8674, 0.6837], ["O", 0.657, 0.8382, 0.5912], ["O", 0.7016, 0.0463, 0.9722], ["O", 0.6125, 0.9552, 0.7832], ["O", 0.113, 0.644, 0.8361], ["Hf", 0.8776, 0.0561, 0.6382], ["O", 0.3353, 0.9151, 0.8818], ["O", 0.8311, 0.3815, 0.0693], ["O", 0.4414, 0.5441, 0.8866], ["O", 0.1507, 0.0833, 0.0052], ["O", 0.3824, 0.3936, 0.6691], ["O", 0.2093, 0.5429, 0.6429], ["O", 0.61, 0.8737, 0.0739], ["Si", 0.5193, 0.3614, 0.6775], ["O", 0.989, 0.5302, 0.0933], ["O", 0.6331, 0.6925, 0.3684], ["O", 0.2792, 0.7043, 0.9839], ["O", 0.4504, 0.5572, 0.3462], ["O", 0.2446, 0.7727, 0.6518], ["O", 0.8241, 0.872, 0.2946]]}, "structure_after_r2scan": {"lattice_angstrom": [[11.013, -0.135, 0.02], [-0.135, 11.445, 0.028], [0.02, 0.028, 11.911]], "sites_fractional": [["O", 0.2098, 0.0209, 0.5554], ["Hf", 0.2999, 0.7204, 0.1406], ["Hf", 0.7256, 0.5445, 0.3025], ["O", 0.9857, 0.6935, 0.3415], ["Hf", 0.101, 0.075, 0.412], ["O", 0.9481, 0.1861, 0.9803], ["O", 0.7597, 0.1584, 0.7085], ["Hf", 0.5762, 0.0584, 0.0951], ["O", 0.7436, 0.2771, 0.9104], ["O", 0.426, 0.9134, 0.6286], ["Hf", 0.1537, 0.1292, 0.6789], ["O", 0.9465, 0.106, 0.3024], ["O", 0.4201, 0.7587, 0.4507], ["Hf", 0.3167, 0.0499, 0.9497], ["O", 0.8564, 0.8825, 0.8829], ["O", 0.8326, 0.7497, 0.4885], ["O", 0.0303, 0.3067, 0.1697], ["O", 0.6868, 0.4938, 0.9398], ["O", 0.286, 0.3995, 0.476], ["Hf", 0.6769, 0.8772, 0.9064], ["O", 0.7023, 0.7061, 0.9414], ["O", 0.7764, 0.6893, 0.7166], ["Hf", 0.7741, 0.0686, 0.3478], ["O", 0.6508, 0.2091, 0.1333], ["O", 0.2675, 0.0825, 0.7978], ["O", 0.1919, 0.2949, 0.6596], ["O", 0.0103, 0.6967, 0.6344], ["Si", 0.1899, 0.3757, 0.3747], ["O", 0.6339, 0.4646, 0.1795], ["O", 0.7632, 0.6773, 0.1668], ["O", 0.099, 0.4901, 0.3795], ["Si", 0.3827, 0.4874, 0.9876], ["Si", 0.2622, 0.4088, 0.6092], ["Si", 0.9209, 0.811, 0.3917], ["O", 0.0891, 0.8669, 0.8524], ["O", 0.1738, 0.0801, 0.241], ["O", 0.9743, 0.4004, 0.8895], ["O", 0.6147, 0.4831, 0.6984], ["Si", 0.4831, 0.6942, 0.3498], ["O", 0.2981, 0.9571, 0.364], ["Hf", 0.6681, 0.8194, 0.2198], ["O", 0.8717, 0.8806, 0.6669], ["O", 0.7817, 0.0106, 0.4967], ["O", 0.4839, 0.1232, 0.9543], ["O", 0.5004, 0.313, 0.334], ["O", 0.1332, 0.2481, 0.3967], ["Si", 0.9506, 0.4187, 0.1622], ["Hf", 0.3012, 0.8658, 0.518], ["O", 0.0232, 0.9072, 0.4252], ["O", 0.4567, 0.3746, 0.0435], ["Si", 0.2868, 0.9893, 0.2305], ["Hf", 0.092, 0.5327, 0.9371], ["O", 0.0093, 0.1291, 0.5529], ["O", 0.2082, 0.6588, 0.2646], ["Si", 0.7793, 0.7824, 0.6096], ["Si", 0.6072, 0.3149, 0.4279], ["O", 0.1748, 0.6933, 0.4802], ["Hf", 0.9876, 0.0073, 0.9289], ["O", 0.3874, 0.5646, 0.104], ["O", 0.7008, 0.2141, 0.3953], ["Si", 0.8845, 0.3056, 0.9478], ["Si", 0.1146, 0.6308, 0.3658], ["O", 0.8757, 0.4653, 0.2664], ["O", 0.0021, 0.0799, 0.7676], ["O", 0.53, 0.2767, 0.7722], ["Si", 0.1477, 0.6583, 0.6182], ["Hf", 0.0305, 0.1299, 0.1457], ["O", 0.676, 0.4427, 0.4224], ["O", 0.2416, 0.8792, 0.1571], ["Hf", 0.8059, 0.5952, 0.0253], ["O", 0.4677, 0.7656, 0.2288], ["O", 0.5431, 0.7701, 0.7872], ["Hf", 0.6356, 0.1513, 0.8236], ["Hf", 0.4317, 0.4272, 0.2311], ["O", 0.3953, 0.0477, 0.1518], ["Hf", 0.952, 0.7502, 0.7856], ["Hf", 0.6135, 0.6006, 0.8174], ["Hf", 0.2383, 0.7762, 0.8479], ["O", 0.6404, 0.9939, 0.2503], ["O", 0.5541, 0.3033, 0.555], ["O", 0.9351, 0.9955, 0.0877], ["O", 0.933, 0.6459, 0.9204], ["Hf", 0.6394, 0.3518, 0.0461], ["O", 0.2465, 0.4479, 0.9536], ["O", 0.2629, 0.3848, 0.2565], ["Si", 0.5465, 0.8716, 0.6879], ["O", 0.6423, 0.8283, 0.5945], ["O", 0.6977, 0.047, 0.9571], ["O", 0.6054, 0.9755, 0.7676], ["O", 0.1194, 0.6398, 0.8045], ["Hf", 0.8705, 0.0568, 0.6338], ["O", 0.3504, 0.8842, 0.9286], ["O", 0.8396, 0.3808, 0.0669], ["O", 0.4522, 0.5585, 0.8883], ["O", 0.1476, 0.071, 0.0113], ["O", 0.3916, 0.4268, 0.6683], ["O", 0.1824, 0.5239, 0.6304], ["O", 0.6113, 0.876, 0.0664], ["Si", 0.5259, 0.3717, 0.6712], ["O", 0.0029, 0.5324, 0.0923], ["O", 0.6336, 0.7007, 0.3522], ["O", 0.2114, 0.6847, 0.9946], ["O", 0.4497, 0.5588, 0.3344], ["O", 0.2456, 0.7606, 0.666], ["O", 0.8246, 0.8698, 0.3038]]}, "run_times": ["r²SCAN and HSE06 on the channel's crystal in our DFT code (8 atoms): 26 s on 16 vCPUs (Intel Xeon).", "melt, quench and vibrations of the glass with PET-MAD, 6 runs (105 atoms): 1,187 to 1,259 s each on 4 vCPUs (Intel Xeon).", "r²SCAN relaxation of the glass in our DFT code, 6 runs (105 atoms): 178 to 429 s each on 16 vCPUs (AMD EPYC, Intel Xeon).", "levels of the glass in our DFT code, once with HSE06 and twice with dielectric-dependent PBE0, 6 runs (105 atoms): 356 to 573 s each on 16 vCPUs (AMD EPYC, Intel Xeon).", "melt and quench of the insulator on the channel with PET-MAD, 10 runs (224 atoms): 800 to 2,045 s each on 16 vCPUs (AMD EPYC, Intel Xeon).", "r²SCAN relaxation of the stack in our DFT code, 10 runs (224 atoms): 134 to 281 s each on 16 vCPUs (AMD EPYC, Intel Xeon)."]}